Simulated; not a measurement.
{"formula": "HfZrBiSb", "space_group": "P-6m2", "property": "relaxed structure and formation energy", "method": {"name": "r²SCAN+rVV10", "program": "our DFT code"}, "notes": ["A learned potential took the relaxation's first steps, and DFT finished it. No distortion of lower symmetry was looked for, except any that an order of spins or orbitals brings, so the crystal may be unstable against one.", "The values with spin–orbit coupling rest on a further run, with no atom moved. All the others leave it out. In our tests on six compounds, our DFT code and VASP differed by 0.01 eV per atom on average in the coupling's effect on the formation energy.", "The hull is built from a list of measured and predicted phases of these elements, in the same method. Most of those were relaxed by a learned potential and then loosely by DFT, which in a few left the potential's cell as it was.", "In our tests the cohesive energies of 22 transition metals missed by 0.4 eV per atom on average, and a compound carries its elements' errors in proportion.", "Without spin–orbit coupling, which lowers free atoms of Tl, Pb, Bi and Po, the cohesive energy is too high.", "The states at the Fermi level are averaged over about 0.1 eV.", "A label such as Bi1 counts that element's sites, in the structure's order.", "Our list of phases has no other structure of this formula, so none was compared."], "values": {"formation_energy_eV_per_atom": -0.514, "energy_above_hull_meV_per_atom": 71, "cohesive_energy_eV_per_atom": 5.02, "band_gap_eV": 0.0, "states_at_fermi_level_per_eV_per_atom": 0.35, "unenhanced_sommerfeld_coefficient_mJ_per_K2_per_mol_of_atoms": 0.81, "density_g_per_cm3": 9.92, "volume_Å3_per_atom": 25.13, "magnetic_order": "none", "formation_energy_with_spin_orbit_eV_per_atom": -0.503, "band_gap_with_spin_orbit_eV": 0.0, "states_at_fermi_level_with_spin_orbit_per_eV_per_atom": 0.33, "dimensions_of_bonding": 3, "is_polar": false, "nearest_neighbours_Å": {"Hf–Sb": 2.83, "Zr–Sb": 2.86, "Hf–Bi": 3.0, "Zr–Bi": 3.03}, "neighbours": {"Hf": "3 Sb at 2.83 Å, 3 Bi at 3.00 Å and 1 Hf at 3.64 Å", "Zr": "3 Sb at 2.86 Å, 3 Bi at 3.03 Å and 1 Zr at 3.73 Å", "Bi1": "6 Zr at 3.03 Å [trigonal prism]", "Bi2": "6 Hf at 3.00 Å [trigonal prism]", "Sb": "3 Hf at 2.83 Å and 3 Zr at 2.86 Å"}, "shortest_distances_of_other_pairs_Å": {"Hf–Zr": 3.9}, "lowest_mixture_of_other_formulas": [{"formula": "Zr3Bi2Sb", "space_group": "Cmcm", "share_of_atoms": 0.5, "formation_energy_eV_per_atom": -0.634, "structure_is_from": "our own calculations"}, {"formula": "HfSb", "space_group": "Cmcm", "share_of_atoms": 0.25, "formation_energy_eV_per_atom": -0.651, "structure_is_from": "the Materials Project"}, {"formula": "Hf3Bi2Sb", "space_group": "Cmcm", "share_of_atoms": 0.25, "formation_energy_eV_per_atom": -0.42, "structure_is_from": "our own calculations"}], "energy_above_that_mixture_meV_per_atom": 71}, "structure": {"cell": {"a": 4.139, "c": 13.549}, "sites": [["Hf", "2g", 0, 0, 0.3657], ["Zr", "2h", "1/3", "2/3", 0.1378], ["Bi", "1a", 0, 0, 0], ["Bi", "1d", "1/3", "2/3", 0.5], ["Sb", "2i", "2/3", "1/3", 0.2538]], "relaxed_in": "r²SCAN+rVV10", "before_relaxation": {"source": "a calculated one from the Open Quantum Materials Database", "space_group": "P-6m2", "cell": {"a": 4.156, "c": 13.665}, "sites": [["Hf", "2g", 0, 0, 0.3651], ["Zr", "2h", "1/3", "2/3", 0.138], ["Bi", "1a", 0, 0, 0], ["Bi", "1d", "1/3", "2/3", 0.5], ["Sb", "2i", "2/3", "1/3", 0.2534]]}}, "notes_on_the_results": {"notes": ["The formation energy is relative to hcp Hf, ω-Zr (lower in r²SCAN+rVV10 than its usual form), rhombohedral Bi and rhombohedral Sb.", "No lower state came from starting with parallel or opposed spins."], "on_the_method": {"known_error": "On compounds with a large volume per atom in our tests, it missed measured formation enthalpies by 0.06 eV per atom and volumes by 1.7% on average. Its competing phases and elements may have used any of our builds. Put on one zero, their energies agreed within 0.13 meV per atom in nine of ten, but about one magnetic run in fifty ended in another state."}}, "run_times": {"relaxation_and_ground_state": ["The learned potential PET-MAD, first guess at the structure, which DFT may not use (8 atoms): 12 s on 4 vCPUs (AMD EPYC).", "Our DFT code, r²SCAN+rVV10 single point, 10 runs (8 atoms): from 15 s (300 k-points, light settings) to 38 s (243 k-points, spin-polarised, light settings) on 4 vCPUs (Intel Xeon), summing to 4.3 min.", "Our DFT code, r²SCAN+rVV10 single point, 3 runs (16 atoms, spin-polarised, light settings): from 13 s (162 k-points) to 24 s (200 k-points) on 16 vCPUs (AMD EPYC), summing to 57 s.", "Our DFT code, r²SCAN+rVV10 relaxation (8 atoms, 243 k-points, 5 steps): 10 s on 16 vCPUs (Intel Xeon).", "Our DFT code, r²SCAN+rVV10 single point with band energies (8 atoms, 300 k-points, bands at 108 k-points): 9 s on 16 vCPUs (AMD EPYC).", "Our DFT code, r²SCAN+rVV10 single point with density of states (8 atoms, 147 k-points, 1,176-point k-mesh for the density of states): 38 s on 4 vCPUs (Intel Xeon).", "Our DFT code, r²SCAN+rVV10+SOC single point with density of states (8 atoms, 147 k-points, 1,176-point k-mesh for the density of states): 17 s on 16 vCPUs (AMD EPYC).", "Together these used 45 vCPU-minutes."]}}